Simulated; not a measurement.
{"material": "W₂B on ZnO(10-10)", "family": "contacts to zinc oxide and gallium oxide", "design": {"semiconductor": "ZnO", "face": "(10-10)", "contact": "W2B"}, "name": "W₂B on ZnO(10-10)", "semiconductor": "ZnO", "semiconductor_face": "(10-10)", "contact": "W2B", "contact_structure": "relaxed from COD 1511333", "contact_space_group": "I4/mcm", "spin": "none, so any magnetic order is left out", "terminating_element": null, "segregated_element": null, "method": "Periodic cells of alternating semiconductor and contact, each with two interfaces and its own orientation of the contact, which takes the strain. The learned potential PET-MAD chose each cell's endings and arrangement. Our DFT code then relaxed all but the semiconductor's middle in r²SCAN (PAW, 480 eV). A barrier joins r²SCAN's Fermi level to the bulk's HSE06 band edges through the electrostatic potential in that middle, with spin–orbit coupling in the valence edge. It and the interface energy are means of the cell's two interfaces. The interface energy is against the bulk semiconductor and the strained contact, whose strain energy is the learned potential's, at the chemical potentials given, which are in the middle of any range that is left free, and against the pure element for any added atoms. That with no reservoir has each cell at the potentials that favour it least, of those that the two crystals allow. A relaxation has settled once its forces are under 0.12 eV/Å and the next step promises under 0.03 eV, or once they are under 0.35 eV/Å and two steps have gained under 0.03 eV.", "check_against_measurements": {"summary": "This method failed its comparison with measurements on such contacts. Against published electron barriers of 28 contacts on ZnO and β-Ga₂O₃, it was 0.57 eV off (root mean square), and 0.28 eV too low on average. The difference between two contacts was 0.75 eV off, which is worse than the 0.25 eV of predicting none, as it makes barriers vary with the metal far more than measured ones do. Compounds and interface energies are unchecked. That comparison came before the search was made to favour stoichiometric faces, and a rerun of most of its cases was still worse than predicting none. The calculated gaps of ZnO and β-Ga₂O₃ are only 2.50 and 4.19 eV, against a measured 3.35 (as quoted in Allen's thesis, University of Canterbury, 2008) and 4.88 (as quoted by Mock et al., Physical Review B 96, 245205, 2017), so hole barriers are probably too low. So these values are this method's, and aren't known to be a real contact's.", "properties": {}}, "notes": ["with one cell, the barrier is that of the arrangement found, and another search could give a different one", "every interface is clean and at 0 K; the search lets the outer 3 to 4 Å of each crystal mix, which for a reactive metal can take up most or all of the contact, as that may be only 11 Å thick", "the search is short and can miss the lowest arrangement, and the barriers have no image lowering or band bending", "the k-mesh is shifted to leave out the zone's centre, so states at a band's very edge aren't sampled; a negative barrier means that the Fermi level lies in the band, and its size is rough", "VASP supplied the band edges' small steps from the k-mesh to the true extrema, and the spin–orbit shift", "in choosing the cells, any more or less O than a stoichiometric face has was priced at whichever end of the semiconductor's range of chemical potentials favours it least"], "caution": "Some of these results are doubtful; see the notes after them.", "electron_barrier_eV": -0.06, "hole_barrier_eV": 2.56, "hse06_band_gap_eV": 2.5, "interface_energy_J_per_m2": 1.98, "interface_energy_with_no_reservoir_J_per_m2": 2.1, "values_are": "means over the cells", "cells_without_a_result": 0, "barrier_standard_error_eV": 0.27, "barrier_standard_error_is": "from the 0.27 eV by which such a contact's cells usually scatter", "chemical_potentials_against_the_elements_eV": {"Zn": -1.64, "O": -1.64, "W": -0.2, "B": -0.4}, "cells": [{"contact_face": "(100)", "contact_strains_percent": [2.1, -6.0], "area_angstrom2": 50.8, "formula": "B18O54W40Zn54", "electron_barrier_eV": -0.06, "hole_barrier_eV": 2.56, "interface_energy_J_per_m2": 1.98, "k_mesh": [6, 4, 1], "largest_force_eV_per_angstrom": 0.196, "relaxation_settled": true, "thickest_mixed_layer_angstrom": 0.0, "contact_atoms": 58, "contact_atoms_over_3.6_angstrom_from_the_semiconductors": 34, "structure_from_the_learned_potential": {"lattice_angstrom": [[0.0, 5.226, 0.0], [-9.716, 0.0, 0.0], [4.014, 0.008, 39.572]], "species": ["B", "B", "B", "B", "W", "W", "W", "W", "W", "W", "W", "W", "B", "O", "O", "Zn", "Zn", "O", "Zn", "O", "Zn", "O", "O", "Zn", "Zn", "O", "Zn", "O", "O", "Zn", "Zn", "O", "Zn", "O", "O", "Zn", "Zn", "O", "O", "O", "Zn", "Zn", "Zn", "Zn", "O", "Zn", "O", "Zn", "O", "Zn", "O", "Zn", "O", "Zn", "O", "Zn", "O", "Zn", "O", "Zn", "O", "Zn", "O", "Zn", "O", "Zn", "O", "Zn", "O", "Zn", "O", "Zn", "O", "Zn", "O", "Zn", "O", "Zn", "O", "Zn", "O", "Zn", "O", "Zn", "O", "Zn", "O", "Zn", "O", "Zn", "O", "Zn", "Zn", "Zn", "O", "O", "O", "Zn", "Zn", "O", "O", "Zn", "O", "Zn", "Zn", "O", "O", "Zn", "O", "Zn", "Zn", "O", "O", "Zn", "O", "O", "Zn", "Zn", "Zn", "O", "O", "B", "W", "W", "W", "W", "W", "W", "W", "W", "B", "B", "B", "B", "W", "W", "W", "W", "W", "W", "W", "W", "B", "B", "B", "B", "W", "W", "W", "W", "W", "W", "W", "W", "B", "B", "B", "B", "W", "W", "W", "W", "W", "W", "W", "W"], "cartesian_positions_angstrom": [[-0.01, 0.285, -15.57], [-2.438, 0.238, -15.553], [-7.183, 0.323, -15.532], [-4.863, 0.287, -15.504], [-8.47, 3.77, -14.713], [-1.214, 2.037, -14.704], [-6.087, 2.153, -14.583], [-3.609, 3.652, -14.534], [-1.179, 4.694, -13.715], [-8.504, 1.085, -13.708], [-3.601, 0.936, -13.621], [-6.06, 4.858, -13.595], [-9.679, 2.893, -13.099], [-7.591, 0.199, -12.166], [-2.1, 0.478, -12.156], [-7.724, 3.146, -12.143], [-5.0, 2.758, -12.12], [-4.894, 0.563, -12.087], [-1.873, 2.582, -12.107], [-1.688, 3.152, -10.279], [-1.683, 5.135, -10.261], [-4.848, 3.197, -10.251], [-8.037, 3.222, -10.243], [-4.846, 5.182, -10.204], [-8.053, 5.232, -10.205], [-0.025, 0.579, -9.445], [-9.712, 2.574, -9.416], [-3.243, 0.575, -9.29], [-6.449, 0.604, -9.29], [-6.455, 2.572, -9.265], [-3.264, 2.541, -9.26], [-0.003, 3.215, -7.553], [-0.007, 5.199, -7.505], [-3.24, 3.217, -7.444], [-6.475, 3.227, -7.439], [-3.237, 5.191, -7.401], [-6.478, 5.201, -7.402], [-8.126, 0.619, -6.562], [-1.596, 0.616, -6.553], [-4.856, 0.618, -6.518], [-8.125, 2.603, -6.538], [-1.592, 2.598, -6.536], [-4.859, 2.594, -6.495], [-4.858, -0.001, -4.634], [-4.858, 3.251, -4.661], [-1.616, 0.003, -4.657], [-1.616, 3.247, -4.69], [-8.101, 0.006, -4.662], [-8.1, 3.248, -4.691], [-6.478, 2.62, -3.74], [-6.478, 0.64, -3.74], [-3.239, 2.62, -3.74], [-3.239, 0.64, -3.74], [0.0, 2.62, -3.74], [0.0, 0.64, -3.74], [-3.239, 0.008, -1.87], [-3.239, 3.253, -1.87], [0.0, 0.008, -1.87], [0.0, 3.253, -1.87], [-6.478, 0.008, -1.87], [-6.478, 3.253, -1.87], [-4.858, 2.62, -0.935], [-4.858, 0.64, -0.935], [-1.619, 2.62, -0.935], [-1.619, 0.64, -0.935], [-8.097, 2.62, -0.935], [-8.097, 0.64, -0.935], [-1.619, 0.008, 0.935], [-1.619, 3.253, 0.935], [-8.097, 0.008, 0.935], [-8.097, 3.253, 0.935], [-4.858, 0.008, 0.935], [-4.858, 3.253, 0.935], [-3.239, 2.62, 1.87], [-3.239, 0.64, 1.87], [0.0, 2.62, 1.87], [0.0, 0.64, 1.87], [-6.478, 2.62, 1.87], [-6.478, 0.64, 1.87], [0.0, 0.008, 3.74], [0.0, 3.253, 3.74], [-6.478, 0.008, 3.74], [-6.478, 3.253, 3.74], [-3.239, 0.008, 3.74], [-3.239, 3.253, 3.74], [-1.623, 2.618, 4.658], [-1.623, 0.636, 4.689], [-8.097, 2.614, 4.635], [-8.097, 0.64, 4.66], [-4.854, 2.62, 4.662], [-4.855, 0.637, 4.689], [-8.098, 5.212, 6.496], [-1.647, 5.216, 6.536], [-4.831, 5.22, 6.538], [-8.099, 3.237, 6.518], [-1.644, 3.235, 6.553], [-4.828, 3.237, 6.56], [-6.477, 2.597, 7.403], [-0.002, 2.588, 7.403], [-6.48, 0.621, 7.438], [0.0, 0.612, 7.442], [-3.232, 2.594, 7.506], [-3.237, 0.609, 7.552], [-9.695, 5.168, 9.26], [-6.501, 5.197, 9.265], [-6.504, 3.228, 9.288], [-9.712, 3.201, 9.29], [-3.245, 5.198, 9.414], [-3.215, 3.203, 9.443], [-8.108, 2.585, 10.203], [-4.902, 2.63, 10.206], [-4.918, 0.62, 10.245], [-8.108, 0.598, 10.247], [-1.556, 2.538, 10.26], [-1.555, 0.555, 10.279], [-8.056, 3.185, 12.09], [-1.357, 5.215, 12.109], [-7.977, 0.17, 12.119], [-5.236, 0.538, 12.144], [-1.138, 3.107, 12.154], [-5.364, 2.818, 12.167], [-3.274, 0.289, 13.102], [-6.892, 2.253, 13.597], [-9.354, 3.564, 13.619], [-4.445, 3.705, 13.702], [-2.06, 2.098, 13.717], [-9.342, 1.043, 14.527], [-6.863, 4.775, 14.58], [-2.023, 4.662, 14.707], [-4.484, 1.165, 14.713], [-8.1, 2.906, 15.506], [-5.769, 2.946, 15.533], [-0.797, 2.86, 15.554], [-3.235, 2.909, 15.575], [-9.313, 4.614, 16.476], [-6.915, 1.193, 16.491], [-4.476, 4.63, 16.534], [-2.033, 1.173, 16.543], [-4.478, 2.04, 17.418], [-9.323, 2.017, 17.392], [-2.031, 3.776, 17.435], [-6.907, 3.796, 17.398], [-8.13, 0.288, 18.369], [-3.259, 0.291, 18.386], [-0.8, 0.283, 18.377], [-5.696, 0.297, 18.373], [-9.329, 3.768, 19.333], [-4.468, 3.784, 19.345], [-2.035, 2.023, 19.353], [-6.905, 2.031, 19.326], [-2.035, 4.645, 20.245], [-6.905, 4.636, 20.218], [-9.327, 1.156, 20.239], [-4.472, 1.171, 20.227], [-5.687, 2.904, 21.188], [-0.815, 2.901, 21.205], [-8.138, 2.894, 21.199], [-3.243, 2.91, 21.202], [-6.908, 1.16, 22.135], [-2.032, 1.182, 22.173], [-9.332, 4.628, 22.182], [-4.463, 4.653, 22.156], [-9.344, 1.998, 23.097], [-4.466, 2.014, 23.039], [-6.907, 3.781, 23.028], [-2.025, 3.804, 23.078]]}, "structure_relaxed_in_r2scan": {"lattice_angstrom": [[0.0, 5.226, 0.0], [-9.716, 0.0, 0.0], [4.01, 0.01, 39.602]], "species": ["B", "B", "B", "B", "W", "W", "W", "W", "W", "W", "W", "W", "B", "O", "O", "Zn", "Zn", "O", "Zn", "O", "Zn", "O", "O", "Zn", "Zn", "O", "Zn", "O", "O", "Zn", "Zn", "O", "Zn", "O", "O", "Zn", "Zn", "O", "O", "O", "Zn", "Zn", "Zn", "Zn", "O", "Zn", "O", "Zn", "O", "Zn", "O", "Zn", "O", "Zn", "O", "Zn", "O", "Zn", "O", "Zn", "O", "Zn", "O", "Zn", "O", "Zn", "O", "Zn", "O", "Zn", "O", "Zn", "O", "Zn", "O", "Zn", "O", "Zn", "O", "Zn", "O", "Zn", "O", "Zn", "O", "Zn", "O", "Zn", "O", "Zn", "O", "Zn", "Zn", "Zn", "O", "O", "O", "Zn", "Zn", "O", "O", "Zn", "O", "Zn", "Zn", "O", "O", "Zn", "O", "Zn", "Zn", "O", "O", "Zn", "O", "O", "Zn", "Zn", "Zn", "O", "O", "B", "W", "W", "W", "W", "W", "W", "W", "W", "B", "B", "B", "B", "W", "W", "W", "W", "W", "W", "W", "W", "B", "B", "B", "B", "W", "W", "W", "W", "W", "W", "W", "W", "B", "B", "B", "B", "W", "W", "W", "W", "W", "W", "W", "W"], "cartesian_positions_angstrom": [[-0.031, 0.292, -15.555], [-2.447, 0.242, -15.554], [-7.118, 0.345, -15.541], [-4.91, 0.3, -15.51], [-8.466, 3.816, -14.692], [-1.23, 2.041, -14.682], [-6.104, 2.206, -14.529], [-3.594, 3.625, -14.476], [-1.225, 4.67, -13.731], [-8.465, 1.149, -13.742], [-3.636, 1.046, -13.684], [-6.045, 4.801, -13.644], [-9.684, 2.912, -13.091], [-7.622, 0.3, -12.167], [-2.063, 0.431, -12.169], [-7.691, 3.157, -12.137], [-4.957, 2.778, -12.1], [-4.892, 0.54, -12.126], [-1.95, 2.579, -12.112], [-1.683, 3.16, -10.274], [-1.676, 5.143, -10.29], [-4.849, 3.221, -10.22], [-8.035, 3.263, -10.228], [-4.845, 5.209, -10.245], [-8.054, 5.27, -10.242], [-0.025, 0.597, -9.444], [-9.709, 2.591, -9.432], [-3.238, 0.588, -9.305], [-6.447, 0.628, -9.297], [-6.458, 2.596, -9.266], [-3.257, 2.558, -9.264], [-0.002, 3.224, -7.546], [-0.004, 5.208, -7.528], [-3.238, 3.226, -7.432], [-6.474, 3.24, -7.423], [-3.236, 5.202, -7.429], [-6.475, 5.214, -7.429], [-8.124, 0.625, -6.562], [-1.595, 0.62, -6.555], [-4.854, 0.625, -6.52], [-8.125, 2.608, -6.544], [-1.59, 2.601, -6.543], [-4.857, 2.599, -6.5], [-4.858, 0.001, -4.648], [-4.858, 3.253, -4.653], [-1.616, 0.004, -4.671], [-1.616, 3.248, -4.683], [-8.101, 0.007, -4.675], [-8.101, 3.25, -4.683], [-6.478, 2.62, -3.74], [-6.478, 0.64, -3.74], [-3.239, 2.62, -3.74], [-3.239, 0.64, -3.74], [0.0, 2.62, -3.74], [0.0, 0.64, -3.74], [-3.239, 0.008, -1.87], [-3.239, 3.253, -1.87], [0.0, 0.008, -1.87], [0.0, 3.253, -1.87], [-6.478, 0.008, -1.87], [-6.478, 3.253, -1.87], [-4.858, 2.62, -0.935], [-4.858, 0.64, -0.935], [-1.619, 2.62, -0.935], [-1.619, 0.64, -0.935], [-8.097, 2.62, -0.935], [-8.097, 0.64, -0.935], [-1.619, 0.008, 0.935], [-1.619, 3.253, 0.935], [-8.097, 0.008, 0.935], [-8.097, 3.253, 0.935], [-4.858, 0.008, 0.935], [-4.858, 3.253, 0.935], [-3.239, 2.62, 1.87], [-3.239, 0.64, 1.87], [0.0, 2.62, 1.87], [0.0, 0.64, 1.87], [-6.478, 2.62, 1.87], [-6.478, 0.64, 1.87], [0.0, 0.008, 3.74], [0.0, 3.253, 3.74], [-6.478, 0.008, 3.74], [-6.478, 3.253, 3.74], [-3.239, 0.008, 3.74], [-3.239, 3.253, 3.74], [-1.623, 2.618, 4.671], [-1.623, 0.636, 4.682], [-8.097, 2.615, 4.648], [-8.097, 0.641, 4.652], [-4.854, 2.621, 4.675], [-4.854, 0.638, 4.682], [-8.099, 5.216, 6.499], [-1.65, 5.218, 6.542], [-4.831, 5.225, 6.544], [-8.102, 3.241, 6.519], [-1.645, 3.236, 6.555], [-4.832, 3.242, 6.561], [-6.481, 2.606, 7.429], [-0.004, 2.593, 7.427], [-6.482, 0.632, 7.421], [-0.002, 0.618, 7.43], [-3.236, 2.6, 7.529], [-3.238, 0.616, 7.545], [-9.7, 5.177, 9.262], [-6.499, 5.217, 9.264], [-6.509, 3.248, 9.297], [-9.719, 3.208, 9.303], [-3.248, 5.211, 9.431], [-3.217, 3.217, 9.445], [-8.113, 2.605, 10.243], [-4.903, 2.666, 10.246], [-4.923, 0.657, 10.227], [-8.109, 0.616, 10.217], [-1.565, 2.538, 10.289], [-1.558, 0.555, 10.272], [-8.064, 3.161, 12.123], [-1.29, 5.201, 12.11], [-8.005, 0.176, 12.097], [-5.268, 0.551, 12.134], [-1.176, 3.054, 12.167], [-5.338, 2.909, 12.175], [-3.272, 0.31, 13.088], [-6.912, 2.199, 13.641], [-9.32, 3.668, 13.682], [-4.49, 3.774, 13.744], [-2.015, 2.067, 13.73], [-9.363, 1.022, 14.475], [-6.852, 4.834, 14.521], [-2.009, 4.664, 14.679], [-4.49, 1.212, 14.69], [-8.047, 2.923, 15.508], [-5.84, 2.968, 15.538], [-0.793, 2.864, 15.552], [-3.207, 2.914, 15.553], [-9.327, 4.629, 16.464], [-6.911, 1.164, 16.519], [-4.46, 4.629, 16.521], [-2.045, 1.161, 16.562], [-4.491, 2.044, 17.406], [-9.317, 2.03, 17.371], [-2.03, 3.786, 17.463], [-6.908, 3.808, 17.422], [-8.164, 0.287, 18.374], [-3.292, 0.288, 18.394], [-0.77, 0.287, 18.381], [-5.66, 0.29, 18.384], [-9.331, 3.757, 19.349], [-4.47, 3.77, 19.358], [-2.035, 2.003, 19.365], [-6.916, 2.014, 19.352], [-2.03, 4.627, 20.247], [-6.911, 4.616, 20.234], [-9.331, 1.144, 20.251], [-4.476, 1.157, 20.241], [-5.654, 2.901, 21.205], [-0.782, 2.9, 21.225], [-8.175, 2.9, 21.218], [-3.285, 2.903, 21.215], [-6.916, 1.173, 22.136], [-2.038, 1.194, 22.177], [-9.345, 4.643, 22.228], [-4.455, 4.657, 22.193], [-9.335, 2.016, 23.135], [-4.486, 2.016, 23.078], [-6.901, 3.774, 23.038], [-2.035, 3.777, 23.079]]}}], "notes_on_the_results": {"notes": ["at electron barriers under 0.37 eV the Fermi level is inside r²SCAN's own conduction band, whose electrons may hold the barrier up", "the search could add or remove atoms at the chemical potentials given, as if from a reservoir, and the interface energy includes what that gained; had the two crystals been their only source, with pure elements left over, the same cells would give 2.10 J/m², or less if those elements reacted in turn"]}, "run_times": ["structure search with the learned potential PET-MAD (166 atoms): 719 s on 16 vCPUs (AMD EPYC).", "r²SCAN relaxation in our DFT code (166 atoms): 518 s on 16 vCPUs (AMD EPYC).", "r²SCAN single point in our DFT code (166 atoms): 905 s on 16 vCPUs (AMD EPYC)."]}